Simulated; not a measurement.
{"formula": "Y4RhIn", "space_group": "F-43m", "property": "optical response and colour of a metal", "method": {"name": "r²SCAN", "program": "dft", "known_error": "In our tests on 21 metals, its reflectance near 633 nm missed the measured one by 4 percentage points in the median, but by 19 to 28 in copper, TiN and AuAl₂, and in an earlier test by 38 in VN."}, "notes": ["The spectrum is that of independent particles, without local fields or spin–orbit coupling. The free electrons' damping isn't calculated, but taken as 0.1 eV. The transitions between bands are smeared by 0.1 eV, and their lifetimes, which would smooth peaks and dips, are left out.", "A reflectance is a flat surface's at normal incidence, and the colour is that of its mirror reflection in daylight. They and ε are means over polarisations. The film is free-standing and has that mean ε, and the sunlight is AM1.5G. The sphere is far smaller than the wavelength, and a value for a range is a mean over photon energy. The dip is the lowest clear local minimum from 390 to 750 nm, and its place is only rough.", "The lowest plasmon is taken as the first energy at which ε₁ rises through zero with an ε₂ under 2, or under 5 if that zero is sharp. The strongest peak of energy loss can lie far higher. Over 8 eV ε₁ often grazes zero, so the plasmon can be many eV wide, and another zero could have counted. Its energy hasn't been tested against measurement."], "structure": {"cell": {"a": 13.68}, "sites": [["Y", "16e", 0.0992, 0.0992, 0.0992], ["Y", "24f", 0.3113, 0, 0], ["Y", "24g", 0.56, 0.25, 0.25], ["Rh", "16e", 0.8919, 0.8919, 0.8919], ["In", "16e", 0.3329, 0.3329, 0.3329]], "relaxed_in": "r²SCAN", "starting_structure": "a calculated one from the Alexandria database"}, "values": {"unscreened_plasma_energy_of_free_electrons_eV": 1.14, "lowest_plasmon_eV": 12.2, "interband_onset_eV": null, "reflectance_percent": {"450 nm": 56, "550 nm": 53, "633 nm": 46, "650 nm": 45}, "permittivity_at_633_nm": {"ε1": 5.6, "ε2": 16}, "dip_in_reflectance": {"wavelength_nm": 660, "reflectance_percent": 44}, "interband_ε2": {"0.5 eV": 82, "0.75 eV": 41, "1 eV": 38, "1.25 eV": 33, "1.5 eV": 21, "2 eV": 17, "3 eV": 11, "5 eV": 6.6}, "colour_CIELAB": {"L*": 77, "a*": -3, "b*": -4, "C*": 5}, "sunlight_absorbed_by_an_opaque_piece_percent": 44, "daylight_through_a_10_nm_film_percent": 23, "absorption_of_a_small_sphere_in_water_um2_per_um3": {"400 to 700 nm": 16, "700 to 1350 nm": 6.1}, "mean_interband_ε2_from_800_to_2500_nm": 40}, "ground_state": {"method": "r²SCAN", "program": "dft", "energy_above_hull_meV_per_atom": 0, "magnetic_order": "none"}, "notes_on_the_results": {"notes": ["The mean ε₁ first rises through zero at 0.73 eV, but with an ε₂ of 43 that is too damped to count as a plasmon. The lowest zero that is sharp, or has little loss, is the plasmon at 12.20 eV.", "Up to 8 eV, the mean ε₂ of the transitions between bands has a local peak of 21 at 2.3 eV. It is already over 1 at 0.3 eV, the lowest energy that is looked at, so no onset is given. A clear window, in which it stays under 1 just above the plasmon, is looked for only where the plasmon lies under 5 eV.", "Between 0.5 and 5 eV, a small sphere of it in water absorbs with its most prominent peak at 1.78 eV, where its cross-section for each volume is 12 μm² per μm³ and ε is 1.3 + 15i. By 5 eV that cross-section has risen further, to 81. The sphere's plasmon needs ε₁ near −3.5 and a small ε₂."]}, "run_times": {"this_property": ["r²SCAN single point with independent-particle optics (24 atoms, 5×5×5 k-mesh, 424 bands, k·p interpolation between the k-points): 2.6 min on 4 vCPUs (AMD EPYC)."]}}